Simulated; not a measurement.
{"formula": "Ni3P", "space_group": "I-4", "property": "the elastic constants, and the bulk, shear and Young's moduli", "method": {"name": "small strains, starting from the crystal as relaxed in BLYP", "program": "our DFT code", "run_in": "BLYP", "as_run": ["Our DFT code strained the relaxed crystal, in BLYP."], "in_general": "The cell is strained slightly along each independent direction, its atoms are relaxed, and the elastic constants are read from the stresses, in the ground state's own method and magnetic order. The moduli are Hill's means for a dense polycrystal at 0 K. They say how a perfect crystal gives at first, and nothing of when it yields or breaks. Our DFT code, VASP or ABINIT gives the forces and stresses, and our own scripts fit the constants to them. Outside our DFT code they also relax the atoms, and they correct VASP's stress for its cutoff."}, "notes": ["Our DFT code strained the relaxed crystal, in BLYP."], "caution": "Some of these results are doubtful; see the notes after them.", "values": {"bulk_modulus_in_GPa": 165, "shear_modulus_in_GPa": 38, "Young's_modulus_in_GPa": 105}, "structure": {"cell": {"a": 9.135, "c": 4.454}, "sites": [["Ni", "8g", 0.0335, 0.1347, 0.2235], ["Ni", "8g", 0.0764, 0.6119, 0.009], ["Ni", "8g", 0.1657, 0.7211, 0.4963], ["P", "8g", 0.0499, 0.216, 0.731]], "relaxed_in": "BLYP", "starting_structure": "a measured one from the Crystallography Open Database"}, "notes_on_the_results": {"notes": ["Elastic constants in GPa (atoms relaxed under strains of about 2%, x along a and y in the plane of a and b): C₁₁ = 201, C₁₂ = 150, C₁₃ = 144, C₃₃ = 209, C₄₄ = 45.5, C₆₆ = 46.1, C₁₆ = −4.7.", "A polycrystal, by Hill's mean: bulk modulus 165 GPa, shear modulus 37.8 GPa, Young's modulus 105 GPa, Poisson's ratio 0.39.", "A strain moves atoms by up to 0.07 Å, so a constant may depend on the strain's size."]}, "run_times": {"this_calculation": ["Our DFT code, BLYP relaxation in a fixed cell for the elastic constants, 5 runs (16 atoms, 13×13×13 k-mesh): from 3.0 min (4 steps) to 54 min (5 steps) on 16 vCPUs, summing to 2.0 h.", "Our DFT code, BLYP single point for the elastic constants (16 atoms, 13×13×13 k-mesh): 48 s on 16 vCPUs (AMD EPYC).", "Together these used 32 vCPU-hours."]}}